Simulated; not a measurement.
{"formula": "TeO2", "space_group": "Pbca", "property": "Raman spectrum", "method": {"name": "harmonic modes at Γ, from force constants by displacements in r²SCAN+rVV10, and Born charges and Raman tensors by perturbation theory in r²SCAN, with Placzek's formula for a powder's areas at 532 nm and 300 K, off resonance", "program": "The DFT code, with our own scripts for the modes, their symmetries and their areas", "known_error": "In our tests on 40 insulators, half of 110 measured Raman lines were met within 1.4%, and nine in ten within 7%; the line of largest area was the one that is measured strongest in 8 of 10 crystals (whose spectra we took from memory), and no efficiency was set against a measured one."}, "notes": ["Strongest means of largest area. Widths aren't calculated, and a narrow line may stand taller.", "Only a few kinds of bond are examined in naming a mode's motion, so it may also stretch others.", "The values leave out spin–orbit coupling.", "The remaining notes are on the crystal's structure and ground state.", "A crystal with this formula and space group has been made, but this one began from another, predicted structure, and needn't have the same arrangement of atoms.", "The gap in r²SCAN+rVV10 is typically 20 to 30% too narrow, by our tests."], "caution": "Some of these results are doubtful; see the notes after them.", "values": {"lines_allowed_by_symmetry": 36, "strongest_line_cm-1": 677, "strongest_line_percent_of_area": 32, "strongest_line_efficiency_1e-9_per_cm_per_sr": 950, "total_efficiency_1e-9_per_cm_per_sr": 3000, "lines": [{"frequency_cm-1": 41, "symmetry": "B2g", "area_percent_of_strongest": null, "kinetic_energy_and_motion": "Te 81%, O 19%"}, {"frequency_cm-1": 46, "symmetry": "Ag", "area_percent_of_strongest": null, "kinetic_energy_and_motion": "Te 77%, O 23%"}, {"frequency_cm-1": 48, "symmetry": "B1g", "area_percent_of_strongest": null, "kinetic_energy_and_motion": "Te 71%, O 29%"}, {"frequency_cm-1": 85, "symmetry": "B1g", "area_percent_of_strongest": "<1", "kinetic_energy_and_motion": "Te 80%, O 20%"}, {"frequency_cm-1": 86, "symmetry": "B3g", "area_percent_of_strongest": "<1", "kinetic_energy_and_motion": "Te 84%, O 16%"}, {"frequency_cm-1": 90, "symmetry": "Ag", "area_percent_of_strongest": 2, "kinetic_energy_and_motion": "Te 58%, O 42%"}, {"frequency_cm-1": 107, "symmetry": "B2g", "area_percent_of_strongest": "<1", "kinetic_energy_and_motion": "Te 93%"}, {"frequency_cm-1": 115, "symmetry": "B3g", "area_percent_of_strongest": 31, "kinetic_energy_and_motion": "Te 98%"}, {"frequency_cm-1": 162, "symmetry": "Ag", "area_percent_of_strongest": 1, "kinetic_energy_and_motion": "O 71%, Te 29%"}, {"frequency_cm-1": 167, "symmetry": "B1g", "area_percent_of_strongest": "<1", "kinetic_energy_and_motion": "O 81%, Te 19%"}, {"frequency_cm-1": 185, "symmetry": "B2g", "area_percent_of_strongest": "<1", "kinetic_energy_and_motion": "O 91%"}, {"frequency_cm-1": 199, "symmetry": "Ag", "area_percent_of_strongest": 13, "kinetic_energy_and_motion": "O 62%, Te 38%"}, {"frequency_cm-1": 214, "symmetry": "B3g", "area_percent_of_strongest": 2, "kinetic_energy_and_motion": "O 78%, Te 22%"}, {"frequency_cm-1": 224, "symmetry": "B1g", "area_percent_of_strongest": "<1", "kinetic_energy_and_motion": "O 65%, Te 35%"}, {"frequency_cm-1": 231, "symmetry": "Ag", "area_percent_of_strongest": 98, "kinetic_energy_and_motion": "Te 59%, O 41%"}, {"frequency_cm-1": 247, "symmetry": "B1g", "area_percent_of_strongest": 2, "kinetic_energy_and_motion": "Te 66%, O 34%"}, {"frequency_cm-1": 258, "symmetry": "B3g", "area_percent_of_strongest": 3, "kinetic_energy_and_motion": "Te 78%, O 22%"}, {"frequency_cm-1": 260, "symmetry": "B2g", "area_percent_of_strongest": 4, "kinetic_energy_and_motion": "Te 93%"}, {"frequency_cm-1": 345, "symmetry": "B3g", "area_percent_of_strongest": "<1", "kinetic_energy_and_motion": "O 97%"}, {"frequency_cm-1": 346, "symmetry": "B2g", "area_percent_of_strongest": "<1", "kinetic_energy_and_motion": "O 92%"}, {"frequency_cm-1": 359, "symmetry": "Ag", "area_percent_of_strongest": "<1", "kinetic_energy_and_motion": "O 81%, Te 19%; stretches Te–O"}, {"frequency_cm-1": 404, "symmetry": "B1g", "area_percent_of_strongest": "<1", "kinetic_energy_and_motion": "O 89%; stretches Te–O"}, {"frequency_cm-1": 452, "symmetry": "B2g", "area_percent_of_strongest": "<1", "kinetic_energy_and_motion": "O 97%; stretches Te–O"}, {"frequency_cm-1": 454, "symmetry": "B3g", "area_percent_of_strongest": "<1", "kinetic_energy_and_motion": "O 97%; stretches Te–O"}, {"frequency_cm-1": 499, "symmetry": "Ag", "area_percent_of_strongest": 4, "kinetic_energy_and_motion": "O 99%; stretches Te–O"}, {"frequency_cm-1": 510, "symmetry": "B2g", "area_percent_of_strongest": "<1", "kinetic_energy_and_motion": "O 98%; stretches Te–O"}, {"frequency_cm-1": 513, "symmetry": "B1g", "area_percent_of_strongest": 2, "kinetic_energy_and_motion": "O 100%; stretches Te–O"}, {"frequency_cm-1": 523, "symmetry": "B3g", "area_percent_of_strongest": "<1", "kinetic_energy_and_motion": "O 99%; stretches Te–O"}, {"frequency_cm-1": 598, "symmetry": "Ag", "area_percent_of_strongest": 7, "kinetic_energy_and_motion": "O 85%, Te 15%; stretches Te–O"}, {"frequency_cm-1": 633, "symmetry": "B1g", "area_percent_of_strongest": "<1", "kinetic_energy_and_motion": "O 85%, Te 15%; stretches Te–O"}, {"frequency_cm-1": 633, "symmetry": "B3g", "area_percent_of_strongest": 32, "kinetic_energy_and_motion": "O 96%; stretches Te–O"}, {"frequency_cm-1": 641, "symmetry": "B2g", "area_percent_of_strongest": "<1", "kinetic_energy_and_motion": "O 95%; stretches Te–O"}, {"frequency_cm-1": 677, "symmetry": "Ag", "area_percent_of_strongest": 100, "kinetic_energy_and_motion": "O 97%; stretches Te–O"}, {"frequency_cm-1": 689, "symmetry": "B1g", "area_percent_of_strongest": "<1", "kinetic_energy_and_motion": "O 97%; stretches Te–O"}, {"frequency_cm-1": 707, "symmetry": "B2g", "area_percent_of_strongest": 3, "kinetic_energy_and_motion": "O 93%; stretches Te–O"}, {"frequency_cm-1": 716, "symmetry": "B3g", "area_percent_of_strongest": 2, "kinetic_energy_and_motion": "O 92%; stretches Te–O"}], "optical_modes_by_where_symmetry_allows_them": {"Raman": "9Ag + 9B1g + 9B2g + 9B3g", "infrared": "8B1u + 8B2u + 8B3u", "neither Raman nor infrared": "9Au"}, "mean_electronic_permittivity": 4.54}, "measured": ["Measured on TeO2 (alpha, tetragonal paratellurite, P41212): electronic permittivity 5.38 (single crystal, along c, 300 K, FT-IR reflectance)."], "structure": {"cell": {"a": 5.21, "b": 13.784, "c": 5.105}, "sites": [["Te", "8c", 0.1869, 0.1276, 0.0755], ["O", "8c", 0.0171, 0.2076, 0.3325], ["O", "8c", 0.1375, 0.5476, 0.3272]], "relaxed_in": "r²SCAN+rVV10", "starting_structure": "a calculated one from the Alexandria database"}, "ground_state": {"method": "r²SCAN+rVV10", "program": "dft", "energy_above_hull_meV_per_atom": 9, "magnetic_order": "none"}, "notes_on_the_results": {"notes": ["Its lines under 50 cm⁻¹ aren't counted among the strongest, in the shares or in the efficiencies. They lie close to the laser's own line, and their areas go nearly as the inverse square of an unsure frequency. As calculated, and in percent of the strongest line above 50 cm⁻¹, those areas are under 1 at 41, 1 at 46 and under 1 at 48 cm⁻¹.", "The line at 231 cm⁻¹ is 98% as strong as the strongest, so a small error could make them change places.", "In the vibration at 677 cm⁻¹, with the largest move of an atom taken as 0.1 Å, the first-order changes of length include +0.01 to +0.10 Å for Te–O (1.92 to 2.10 Å long, and changing most at 1.92).", "For the three strongest lines above 50 cm⁻¹, the sites with at least 15% of the kinetic energy are: O2 (69%) and O1 (29%) in the Ag line at 677 cm⁻¹; Te (59%), O1 (23%) and O2 (18%) in the Ag line at 231 cm⁻¹; O1 (58%) and O2 (38%) in the B3g line at 633 cm⁻¹. An element's sites are numbered in the structure's order.", "A separate calculation of its harmonic spectrum, by frozen waves, found no imaginary mode at its own wavevectors.", "The remaining notes are on the crystal's structure and ground state.", "The crystal lies 9 meV per atom above another structure of this formula, a measured one (COD 1530871) in space group P4_32_12, whose strongest bonds, judged by their lengths, form a three-dimensional network."]}, "run_times": {"this_property": ["r²SCAN+rVV10 finite-difference Γ-point phonons with their ground state (24 atoms, 32 k-points): 1.8 min on 16 vCPUs (AMD EPYC).", "r²SCAN DFPT permittivity and Born charges with their ground state (24 atoms, 32 k-points, further k-points of its own for the field's response): 25 s on 16 vCPUs (AMD EPYC).", "r²SCAN DFPT Raman tensors and χ⁽²⁾ with their ground state (24 atoms, 18 k-points, 50-point k-mesh for the density and further k-points of its own for the field's response): 2.0 min on 16 vCPUs (AMD EPYC).", "Together these used 67 vCPU-minutes."]}}